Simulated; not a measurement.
{"material": "amorphous Hf₇₅Mg₂₅ oxide", "family": "amorphous high-κ oxides", "design": {"base": "Hf", "second": "Mg", "second_percent": 25, "third": null, "third_percent": 0, "fourth": null, "fourth_percent": 0, "nitrogen": 0}, "nominal_atomic_percent": {"Hf": 27.27, "Mg": 9.09, "O": 63.64}, "method": "One cell of this glass, which learned potentials quenched from the melt and DFT then relaxed. One cell's values scatter about the glass's. Springs kept the hot anions from pairing. So fast a quench leaves more disorder than a real glass has, and the composition may really crystallise or unmix. VASP then calculated the cells in r²SCAN+rVV10 at one k-point, without spin. A cell counts as relaxed if no force is over 0.15 eV/Å. A learned potential proposes how the ions follow a strain or a field, and directions in which it slides are pinned. That can leave one cell's modulus a fifth too high. The moduli are Voigt's averages, an upper bound. Neighbours are counted within 1.32 times the cation's usual distance to its three nearest anions, and their means are over the cations. The mean bond length averages each kind of bond's median. The formation energy is from the elements' crystals and molecules, whose runs had their own cutoff and k-meshes, with no correction. The electrons' responses are plain r²SCAN's. The spectrum is of independent electrons on a finer mesh, with the empty bands raised by HSE06's shift. Tauc's line is fitted where α is 30,000 to 200,000 per cm, and no gap is given where it ends well below the cells' lowest transitions. The index is at 633 nm, from ε∞ in a finite field, with that spectrum's dispersion.", "check_against_measurements": {"summary": "Against measurements on dense films and bulk glasses of oxides and oxynitrides, this method's mean error, and its root-mean-square error in a change, were: density 1% low and 5% (45 cases); Young's modulus 18% low and 21% (29 cases); index 1% high and 3% (34 cases); dielectric constant κ 3% low and 37% (76 cases); Tauc gap 13% low and 23% (31 cases, and 1 with no value). Over amorphous materials of all sorts, they were 1% high and 2% for 50 bond lengths, and 1% high and 13% for 53 coordination numbers. No formation energy or thermal conductivity was compared.", "properties": {"density": {"bar": "met", "least_change_taken_as_resolved": "12%"}, "Young's modulus": {"bar": "missed, with an error in a change of 21% (23% among films), against a bar of 11% and 64% for predicting no change", "least_change_taken_as_resolved": "26%"}, "refractive index": {"bar": "missed, with an error in a change of 4.1% among films, against a bar of 3.5% and 19% for predicting no change", "least_change_taken_as_resolved": "7%"}, "dielectric constant κ": {"bar": "missed, with an error in a change of 37% (45% among films), against a bar of 15% and 90% for predicting no change", "least_change_taken_as_resolved": "57%"}, "Tauc gap": {"bar": "missed, with an error in a change of 23%, against a bar of 9% and 39% for predicting no change", "least_change_taken_as_resolved": "26%"}, "mean bond length": {"bar": "missed, with an error in a change of 2.7% among films, against a bar of 2% and 22% for predicting no change", "least_change_taken_as_resolved": "4%"}, "mean coordination number": {"bar": "missed, with an error in a change of 13% (15% among films), against a bar of 10% and 69% for predicting no change", "least_change_taken_as_resolved": "17%"}}}, "atoms_in_the_cell": {"Hf": 27, "Mg": 9, "O": 63}, "density_g_per_cm3": 8.26, "youngs_modulus_gpa": 140.14, "mean_coordination": 6.056, "mean_bond_length_angstrom": 2.093, "formation_energy_ev_per_atom": -3.565, "bulk_modulus_gpa": 117.104, "shear_modulus_gpa": 53.877, "failures": [], "structure_from_the_learned_potential": {"cubic_cell_side_angstrom": 10.706, "positions_angstrom": {"Hf": [[9.203, 7.297, 4.624], [4.011, 6.151, 9.257], [6.435, 6.153, 1.281], [5.932, 9.188, 3.561], [10.564, 4.514, 6.015], [2.277, 1.911, 7.304], [7.193, 0.098, 0.573], [5.455, 1.469, 4.98], [4.669, 8.322, 6.824], [10.156, 10.367, 9.485], [5.433, 0.323, 8.117], [8.171, 10.028, 6.028], [8.627, 5.177, 9.689], [5.544, 3.294, 1.758], [8.852, 2.773, 0.864], [4.234, 9.051, 0.099], [7.015, 8.089, 9.188], [2.708, 10.046, 4.916], [1.571, 8.189, 2.325], [2.066, 1.385, 10.504], [10.353, 0.032, 2.701], [8.178, 2.177, 8.231], [0.809, 4.185, 10.312], [3.924, 4.541, 6.348], [1.922, 6.859, 5.71], [8.97, 8.099, 1.497], [8.965, 2.244, 4.588]], "Mg": [[3.111, 5.827, 1.462], [4.763, 2.874, 9.518], [10.564, 5.193, 2.811], [6.985, 4.774, 4.505], [7.077, 5.668, 7.101], [2.151, 9.302, 8.386], [1.023, 7.234, 10.077], [4.023, 0.805, 2.094], [10.043, 7.395, 7.785]], "O": [[5.703, 6.939, 8.001], [10.197, 3.755, 4.18], [1.472, 2.878, 0.952], [6.733, 7.907, 2.162], [8.484, 10.06, 1.928], [8.875, 6.451, 2.726], [2.83, 7.895, 9.782], [7.099, 2.81, 4.466], [9.555, 8.526, 6.237], [7.587, 4.181, 8.268], [7.012, 1.92, 1.481], [0.154, 8.261, 0.806], [6.045, 9.904, 9.883], [3.032, 10.522, 0.62], [1.617, 3.636, 6.485], [7.519, 8.44, 4.719], [4.744, 8.227, 4.852], [5.513, 10.158, 1.643], [8.472, 5.634, 5.597], [8.645, 1.177, 10.232], [2.336, 5.508, 10.315], [3.495, 7.893, 1.679], [6.912, 1.211, 6.75], [7.985, 6.806, 0.098], [3.754, 1.377, 8.714], [4.296, 10.694, 3.846], [3.402, 6.495, 7.266], [1.397, 6.232, 2.167], [6.091, 4.981, 2.842], [0.281, 0.42, 0.559], [5.466, 7.315, 10.428], [6.685, 9.247, 7.406], [7.358, 4.271, 0.509], [0.574, 6.138, 7.048], [9.535, 0.313, 4.679], [9.594, 3.3, 9.589], [0.309, 8.662, 8.837], [10.476, 5.873, 9.526], [5.719, 5.011, 5.891], [0.229, 6.147, 4.63], [4.748, 5.054, 0.661], [2.589, 8.73, 6.56], [1.699, 0.676, 5.899], [9.358, 2.882, 6.533], [9.116, 0.263, 7.818], [1.587, 10.414, 3.077], [4.547, 10.575, 6.299], [8.491, 9.222, 10.221], [9.512, 1.889, 2.558], [4.276, 4.363, 8.434], [4.712, 2.396, 3.278], [2.983, 5.466, 4.873], [1.628, 2.877, 9.062], [6.847, 0.062, 4.46], [8.275, 6.776, 8.291], [4.178, 9.41, 8.564], [1.307, 0.386, 8.77], [1.944, 8.241, 4.26], [10.172, 8.669, 3.193], [6.381, 1.813, 9.203], [4.197, 2.287, 0.614], [4.067, 2.494, 6.208], [9.969, 4.443, 1.058]]}}, "structure_relaxed_by_dft": {"cubic_cell_side_angstrom": 10.672, "positions_angstrom": {"Hf": [[9.203, 7.278, 4.59], [3.968, 6.125, 9.179], [6.424, 6.115, 1.291], [5.927, 9.161, 3.534], [10.569, 4.491, 5.946], [2.289, 1.876, 7.327], [7.104, 0.16, 0.482], [5.442, 1.458, 4.99], [4.664, 8.262, 6.778], [10.189, 10.268, 9.623], [5.412, 0.272, 8.092], [8.183, 9.969, 6.05], [8.595, 5.14, 9.66], [5.497, 3.29, 1.792], [8.834, 2.747, 0.873], [4.229, 8.992, 0.096], [6.992, 8.021, 9.155], [2.675, 10.023, 4.916], [1.679, 8.482, 2.154], [2.113, 1.407, 10.547], [10.246, 0.058, 2.689], [8.214, 2.112, 8.238], [0.819, 4.172, 10.253], [3.893, 4.501, 6.315], [1.951, 6.841, 5.551], [8.874, 8.148, 1.505], [8.941, 2.248, 4.598]], "Mg": [[3.025, 5.871, 1.443], [4.825, 2.838, 9.504], [10.517, 5.282, 2.699], [7.001, 4.753, 4.512], [7.059, 5.6, 7.085], [2.103, 9.187, 8.349], [0.935, 7.227, 10.232], [4.005, 0.778, 2.123], [10.045, 7.313, 7.763]], "O": [[5.686, 6.88, 7.948], [10.15, 3.775, 4.124], [1.595, 2.997, 0.977], [6.732, 7.926, 2.091], [8.384, 10.106, 1.924], [8.795, 6.447, 2.693], [2.753, 7.867, 9.855], [7.069, 2.789, 4.496], [9.557, 8.476, 6.213], [7.527, 4.106, 8.267], [6.986, 1.947, 1.481], [0.077, 8.724, 0.725], [5.969, 9.818, 9.827], [2.886, 10.341, 0.768], [1.672, 3.613, 6.47], [7.522, 8.4, 4.67], [4.765, 8.157, 4.814], [5.478, 10.151, 1.611], [8.498, 5.598, 5.594], [8.686, 1.159, 10.226], [2.36, 5.447, 10.216], [3.593, 7.847, 1.726], [6.88, 1.201, 6.782], [7.971, 6.791, 0.089], [3.771, 1.341, 8.737], [4.284, 10.623, 3.845], [3.374, 6.455, 7.2], [1.203, 6.527, 1.757], [6.125, 4.941, 2.857], [0.277, 0.649, 0.635], [5.429, 7.241, 10.372], [6.66, 9.19, 7.371], [7.32, 4.27, 0.497], [0.6, 6.127, 6.917], [9.488, 0.316, 4.684], [9.577, 3.28, 9.539], [0.285, 8.58, 8.825], [10.45, 5.863, 9.48], [5.702, 4.956, 5.873], [0.287, 6.13, 4.495], [4.699, 5.008, 0.745], [2.553, 8.668, 6.483], [1.66, 0.648, 5.949], [9.379, 2.869, 6.534], [9.096, 0.196, 7.856], [1.536, 10.467, 3.113], [4.5, 10.505, 6.29], [8.375, 9.215, 10.218], [9.445, 1.918, 2.593], [4.275, 4.319, 8.414], [4.673, 2.372, 3.304], [3.016, 5.414, 4.767], [1.591, 2.805, 9.048], [6.814, 0.038, 4.506], [8.251, 6.719, 8.25], [4.128, 9.287, 8.524], [1.349, 0.313, 8.859], [2.026, 8.225, 4.083], [10.124, 8.652, 3.161], [6.419, 1.664, 9.3], [4.182, 2.18, 0.619], [4.083, 2.447, 6.241], [9.927, 4.433, 1.016]]}}, "run_times": ["melt and quench on the learned potential PET-MAD-S 1.6 (with VASP's single points, to correct its pressure), 6 runs (99 atoms): 5,594 to 7,441 s each on 4 vCPUs (AMD EPYC).", "r²SCAN+rVV10 relaxation in VASP, 6 runs (99 atoms): 330 to 657 s each on 16 vCPUs (AMD EPYC).", "r²SCAN response to a field in VASP, 4 runs (99 atoms): 709 to 1,779 s each on 16 vCPUs (AMD EPYC, Intel Xeon).", "r²SCAN+rVV10 force constants in VASP, 4 runs (99 atoms): 484 to 889 s each on 16 vCPUs (AMD EPYC, Intel Xeon).", "r²SCAN+rVV10 elastic constants in VASP, 6 runs (99 atoms): 837 to 1,225 s each on 16 vCPUs (AMD EPYC).", "HSE06 levels in VASP, 4 runs (99 atoms): 158 to 267 s each on 16 vCPUs (AMD EPYC, Intel Xeon).", "r²SCAN optical spectrum in VASP, 4 runs (99 atoms): 450 to 734 s each on 16 vCPUs (AMD EPYC, Intel Xeon)."]}